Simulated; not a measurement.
{"formula": "Sr2MnPt3Si4", "space_group": "P-4m2", "property": "relaxed structure and formation energy", "method": {"name": "r²SCAN", "program": "dft", "known_error": "On magnetic metals in our tests, it missed measured formation enthalpies by 0.08 eV per atom and volumes by 2% on average. Its competing phases and elements may have used any of our builds. Put on one zero, their energies agreed within 0.13 meV per atom in nine of ten, but about one magnetic run in fifty ended in another state."}, "notes": ["A learned potential took the relaxation's first steps, and DFT finished it. No distortion of lower symmetry was looked for, except any that an order of spins or orbitals brings, so the crystal may be unstable against one.", "The values with spin–orbit coupling rest on a further run, with no atom moved and the spins started along c. All the others leave it out.", "The hull is built from a list of measured and predicted phases of these elements, in the same method. Most of those were relaxed by a learned potential and then loosely by DFT, which in a few left the potential's cell as it was.", "In our tests the cohesive energies of 22 transition metals missed by 0.4 eV per atom on average, and a compound carries its elements' errors in proportion.", "The states at the Fermi level are averaged over about 0.1 eV.", "A label such as Pt1 counts that element's sites, in the structure's order.", "Our list of phases has no other structure of this formula, so none was compared.", "r²SCAN can give a metal moments that are too large, or that the real one lacks, and can choose the wrong order."], "structure": {"cell": {"a": 4.262, "c": 10.157}, "sites": [["Sr", "2g", 0, 0.5, 0.2536], ["Mn", "1a", 0, 0, 0], ["Pt", "1b", 0.5, 0.5, 0], ["Pt", "2g", 0, 0.5, 0.619], ["Si", "1c", 0.5, 0.5, 0.5], ["Si", "1d", 0, 0, 0.5], ["Si", "2g", 0, 0.5, 0.8695]], "relaxed_in": "r²SCAN", "before_relaxation": {"source": "a calculated one from the Alexandria database", "space_group": "P-4m2", "cell": {"a": 4.262, "c": 10.218}, "sites": [["Sr", "2g", 0, 0.5, 0.2525], ["Mn", "1a", 0, 0, 0], ["Pt", "1b", 0.5, 0.5, 0], ["Pt", "2g", 0, 0.5, 0.621], ["Si", "1c", 0.5, 0.5, 0.5], ["Si", "1d", 0, 0, 0.5], ["Si", "2g", 0, 0.5, 0.8731]]}}, "values": {"formation_energy_eV_per_atom": -0.861, "energy_above_hull_meV_per_atom": 36, "cohesive_energy_eV_per_atom": 5.11, "band_gap_eV": 0.0, "states_at_fermi_level_per_eV_per_atom": 0.39, "unenhanced_sommerfeld_coefficient_mJ_per_K2_per_mol_of_atoms": 0.91, "density_g_per_cm3": 8.35, "volume_Å3_per_atom": 18.45, "magnetic_order": "ferromagnetic", "kind_of_order_is_decided_in_this_method": true, "net_moment_μB_per_formula_unit": 3.49, "formation_energy_with_spin_orbit_eV_per_atom": -0.853, "band_gap_with_spin_orbit_eV": 0.0, "states_at_fermi_level_with_spin_orbit_per_eV_per_atom": 0.4, "dimensions_of_bonding": 3, "is_polar": false, "nearest_neighbours_Å": {"Pt–Si": 2.45, "Mn–Si": 2.51, "Sr–Si": 3.26}, "neighbours": {"Sr": "8 Si (4 at 3.26 and 4 at 3.29 Å), 6 Pt (4 at 3.28 and 2 at 3.34 Å) and 2 Mn at 3.34 Å [1 more Si at 3.90 Å]", "Mn": "4 Si at 2.51 Å, 4 Pt at 3.01 Å and 4 Sr at 3.34 Å", "Pt1": "4 Si at 2.51 Å, 4 Mn at 3.01 Å and 4 Sr at 3.34 Å", "Pt2": "5 Si (4 at 2.45 and 1 at 2.54 Å) and 4 Sr at 3.28 Å", "Si1 and Si2": "4 Pt at 2.45 Å, 4 Si at 3.01 Å and 4 Sr at 3.29 Å", "Si3": "2 Mn at 2.51 Å, 3 Pt (2 at 2.51 and 1 at 2.54 Å) and 4 Sr at 3.26 Å [1 more Sr at 3.90 Å]"}, "shortest_distances_of_other_pairs_Å": {"Pt–Pt": 3.86}, "lowest_mixture_of_other_formulas": [{"formula": "SrPt2Si2", "space_group": "C2/c", "share_of_atoms": 0.5, "formation_energy_eV_per_atom": -1.004, "structure_is_from": "our own calculations"}, {"formula": "SrPtSi", "space_group": "P2_13", "share_of_atoms": 0.3, "formation_energy_eV_per_atom": -1.095, "structure_is_from": "the Materials Project"}, {"formula": "MnSi", "space_group": "P2_13", "share_of_atoms": 0.2, "formation_energy_eV_per_atom": -0.332, "structure_is_from": "the Materials Project"}], "energy_above_that_mixture_meV_per_atom": 36}, "notes_on_the_results": {"notes": ["The formation energy is relative to fcc Sr (ferromagnetic in r²SCAN, unlike the real metal; the moments lower that metal by about 8 meV per Sr atom), antiferromagnetic δ-Mn (lower in r²SCAN than its usual form), fcc Pt and diamond Si."]}, "run_times": {"relaxation_and_ground_state": ["The learned potential PET-OMat, first guess at the structure, which DFT may not use (10 atoms): 9 s on 4 vCPUs (AMD EPYC).", "r²SCAN single point, 5 runs (10 atoms, spin-polarised): from 15 s (64 k-points) to 27 s (256 k-points, light settings) on 4 vCPUs (AMD EPYC), summing to 1.9 min.", "r²SCAN single point, 11 runs (spin-polarised): from 14 s (20 atoms, 100 k-points, light settings) to 46 s (40 atoms, 48 k-points, light settings) on 16 vCPUs (AMD EPYC), summing to 4.1 min.", "r²SCAN relaxation, 2 runs (spin-polarised, 5 steps): 16 s (10 atoms, 200 k-points) and 53 s (20 atoms, 108 k-points) on 16 vCPUs (AMD EPYC).", "r²SCAN single point, 2 runs (20 atoms, spin-polarised): 2.0 min (256 k-points) and 3.0 min (240 k-points) on 16 vCPUs (AMD EPYC).", "r²SCAN relaxation (20 atoms, 108 k-points, spin-polarised, 5 steps): 5.8 min on 16 vCPUs (AMD EPYC).", "r²SCAN single point with band energies (10 atoms, 512 k-points, bands at 126 k-points, spin-polarised): 29 s on 16 vCPUs (AMD EPYC).", "r²SCAN single point with density of states (10 atoms, 147 k-points, 1,176-point k-mesh for the density of states, spin-polarised): 14 s on 16 vCPUs (AMD EPYC).", "r²SCAN+SOC single point with density of states (10 atoms, 147 k-points, 1,176-point k-mesh for the density of states): 40 s on 16 vCPUs (AMD EPYC).", "Together these used 4.8 vCPU-hours."]}}